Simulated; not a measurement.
{"material": "amorphous C₈₁H₁₉ at 3.217 g/cm³", "family": "covalent amorphous films", "design": {"base": "C", "second": "H", "second_percent": 19, "third": null, "third_percent": 0, "fourth": null, "fourth_percent": 0, "packing": 105}, "nominal_atomic_percent": {"C": 81.0, "H": 19.0}, "method": "One cell of this glass, which learned potentials quenched from the melt and DFT then relaxed. One cell's values scatter about the glass's. Springs hindered gas molecules from forming while it was hot, and where there is Si they also hinder any O from bonding to C or H. The density is an input. So fast a quench leaves far more dangling bonds than a real film has, and the composition may really crystallise or unmix. VASP then calculated the cells in r²SCAN+rVV10 at one k-point, without spin. A cell counts as relaxed if no force is over 0.15 eV/Å. A learned potential proposes how the ions follow a strain or a field, and directions in which it slides are pinned. That can leave one cell's modulus a fifth too high. The moduli are Voigt's averages, an upper bound. Neighbours are counted within 0.4 Å of the sum of their covalent radii but not across four-membered rings, and their means are over the atoms other than hydrogen. The mean bond length averages each kind of bond's median, and leaves out bonds to hydrogen. The formation energy is from the elements' crystals and molecules, whose runs had their own cutoff and k-meshes, with no correction. The electrons' responses are plain r²SCAN's. The spectrum is of independent electrons on a finer mesh, with the empty bands raised by HSE06's shift. The index is at 633 nm, from ε∞ in a finite field, with that spectrum's dispersion. A defect's absorption can pull a cell's index below √ε∞.", "check_against_measurements": {"summary": "Against measurements on deposited films, at their measured densities, this method's mean error, and its root-mean-square error in a change, were: Young's modulus 15% high and 31% (9 cases, and 4 with no value); index 31% high and 76% (10 cases, and 7 with no value); dielectric constant κ 4% low and 23% (13 cases, and 1 with no value). Over amorphous materials of all sorts, they were 1% high and 2% for 50 bond lengths, and 1% high and 13% for 53 coordination numbers. The index did no better than predicting no change. No formation energy or thermal conductivity was compared.", "properties": {"Young's modulus": {"bar": "missed, with an error in a change of 31%, against a bar of 22% and 143% for predicting no change", "least_change_taken_as_resolved": "37%"}, "dielectric constant κ": {"bar": "missed, with an error in a change of 23%, against a bar of 15% and 40% for predicting no change", "least_change_taken_as_resolved": "27%"}, "mean bond length": {"bar": "missed, with an error in a change of 2.7% among films, against a bar of 2% and 22% for predicting no change", "least_change_taken_as_resolved": "4%"}, "mean coordination number": {"bar": "missed, with an error in a change of 13% (15% among films), against a bar of 10% and 69% for predicting no change", "least_change_taken_as_resolved": "17%"}}, "failed": {"refractive index": "an error in a change of 76%, against a bar of 3.5% and 18% for predicting no change"}}, "atoms_in_the_cell": {"C": 94, "H": 22}, "density_g_per_cm3": 3.217, "youngs_modulus_gpa": 823.871, "mean_coordination": 3.851, "mean_bond_length_angstrom": 1.512, "formation_energy_ev_per_atom": 0.514, "pressure_gpa": 38.744, "bulk_modulus_gpa": 433.351, "shear_modulus_gpa": 348.172, "hse06_gap_between_levels_at_gamma_ev": 0.556, "failures": ["It gave no response to a field. Its gap in r²SCAN is under 0.25 eV, which is too narrow for a finite field."], "structure_from_the_learned_potential": {"cubic_cell_side_angstrom": 8.407, "positions_angstrom": {"C": [[5.587, 8.278, 2.45], [5.68, 8.285, 3.779], [3.651, 6.652, 6.123], [3.041, 8.381, 0.887], [0.458, 4.677, 0.001], [7.089, 5.014, 2.465], [4.896, 6.001, 6.51], [2.968, 5.041, 0.576], [1.88, 2.661, 0.219], [6.128, 2.429, 2.338], [3.36, 5.33, 2.017], [0.934, 1.728, 7.771], [3.899, 2.475, 5.084], [4.893, 4.689, 5.844], [8.402, 0.099, 4.76], [1.828, 4.14, 8.38], [4.452, 4.648, 4.488], [3.803, 1.245, 0.932], [0.229, 6.168, 8.295], [3.481, 7.464, 8.269], [3.349, 7.9, 6.851], [7.342, 6.497, 0.528], [7.634, 5.866, 4.742], [1.142, 0.281, 7.803], [1.581, 8.341, 0.76], [1.31, 6.488, 4.773], [6.683, 5.04, 3.903], [4.861, 5.748, 2.255], [4.612, 3.276, 0.267], [8.165, 8.193, 7.361], [2.624, 6.54, 2.592], [4.145, 4.625, 8.21], [5.136, 3.419, 1.71], [1.771, 1.817, 5.487], [3.723, 7.128, 4.741], [6.665, 3.676, 4.64], [6.882, 4.766, 7.035], [8.4, 6.792, 6.891], [6.341, 5.393, 0.044], [5.901, 6.93, 5.94], [2.533, 6.319, 0.013], [1.918, 8.012, 6.734], [6.342, 1.104, 4.367], [0.974, 4.243, 5.594], [2.286, 4.115, 5.292], [6.559, 1.058, 5.931], [6.1, 1.036, 1.671], [4.531, 1.699, 6.018], [7.224, 6.103, 6.173], [8.297, 0.284, 2.377], [3.934, 3.141, 2.698], [3.352, 2.331, 0.091], [4.367, 0.427, 6.416], [1.225, 7.031, 6.126], [5.304, 5.669, 3.753], [5.054, 5.817, 7.992], [5.859, 4.788, 1.606], [0.522, 5.222, 4.697], [6.024, 3.834, 6.068], [1.241, 6.448, 2.112], [1.321, 6.827, 0.7], [3.55, 1.708, 2.416], [8.174, 1.865, 0.429], [0.238, 3.348, 6.331], [3.438, 7.576, 2.021], [7.473, 0.646, 1.161], [5.939, 2.549, 3.858], [7.932, 3.876, 7.476], [2.219, 1.136, 2.972], [5.769, 8.23, 8.103], [5.759, 2.392, 8.04], [2.665, 6.32, 4.074], [2.724, 2.872, 5.551], [7.188, 7.993, 0.105], [4.805, 7.178, 1.761], [5.318, 1.106, 0.416], [5.719, 8.312, 6.59], [7.384, 6.412, 2.034], [7.981, 0.72, 6.133], [1.49, 2.069, 3.958], [7.204, 2.89, 8.399], [0.115, 2.208, 3.758], [7.792, 0.993, 3.767], [5.801, 2.295, 6.533], [4.594, 3.163, 4.045], [0.924, 2.239, 1.332], [1.187, 0.871, 1.922], [0.587, 1.954, 6.36], [8.397, 7.112, 4.209], [4.843, 7.141, 0.216], [5.251, 7.046, 4.478], [0.066, 7.185, 2.696], [2.92, 4.22, 2.834], [2.998, 4.845, 4.243]], "H": [[7.125, 2.746, 2.142], [0.99, 5.403, 2.209], [7.671, 3.355, 4.93], [4.226, 1.16, 3.044], [7.895, 4.324, 2.285], [6.545, 6.963, 2.372], [3.79, 4.385, 7.195], [3.436, 2.049, 7.459], [8.184, 3.133, 3.381], [7.073, 3.537, 0.817], [0.76, 2.993, 2.068], [2.192, 6.026, 7.455], [0.668, 4.813, 3.701], [2.279, 0.877, 5.582], [2.88, 5.918, 6.217], [2.466, 0.238, 3.509], [2.139, 4.227, 7.352], [3.454, 8.17, 4.68], [1.047, 0.244, 4.668], [0.095, 4.461, 0.984], [1.891, 3.025, 3.75], [1.934, 3.963, 2.496]]}}, "structure_relaxed_by_dft": {"cubic_cell_side_angstrom": 8.407, "positions_angstrom": {"C": [[5.592, 8.295, 2.442], [5.71, 8.289, 3.766], [3.645, 6.649, 6.109], [3.035, 8.385, 0.868], [0.441, 4.663, 8.407], [7.096, 5.003, 2.469], [4.897, 6.018, 6.503], [2.965, 5.044, 0.575], [1.879, 2.655, 0.229], [6.137, 2.44, 2.338], [3.362, 5.337, 2.012], [0.938, 1.721, 7.777], [3.899, 2.495, 5.078], [4.905, 4.716, 5.83], [0.001, 0.112, 4.772], [1.817, 4.132, 8.39], [4.45, 4.666, 4.469], [3.804, 1.245, 0.926], [0.222, 6.161, 8.296], [3.475, 7.466, 8.259], [3.339, 7.885, 6.835], [7.343, 6.497, 0.534], [7.629, 5.876, 4.747], [1.14, 0.273, 7.805], [1.577, 8.342, 0.758], [1.307, 6.475, 4.766], [6.678, 5.053, 3.911], [4.86, 5.761, 2.25], [4.611, 3.275, 0.257], [8.165, 8.188, 7.366], [2.62, 6.538, 2.579], [4.136, 4.62, 8.191], [5.134, 3.42, 1.704], [1.8, 1.807, 5.501], [3.724, 7.137, 4.724], [6.635, 3.706, 4.667], [6.865, 4.77, 7.034], [8.392, 6.786, 6.898], [6.336, 5.392, 0.051], [5.9, 6.948, 5.932], [2.534, 6.317, 0.01], [1.908, 8.007, 6.725], [6.372, 1.115, 4.358], [0.981, 4.227, 5.559], [2.282, 4.124, 5.301], [6.568, 1.061, 5.935], [6.111, 1.049, 1.667], [4.532, 1.639, 5.932], [7.21, 6.114, 6.176], [8.297, 0.292, 2.393], [3.933, 3.141, 2.687], [3.352, 2.335, 0.089], [4.362, 0.414, 6.413], [1.218, 7.014, 6.132], [5.298, 5.685, 3.74], [5.05, 5.823, 7.984], [5.865, 4.792, 1.597], [0.514, 5.215, 4.681], [5.998, 3.836, 6.082], [1.239, 6.448, 2.105], [1.317, 6.822, 0.694], [3.566, 1.693, 2.414], [8.176, 1.862, 0.436], [0.199, 3.313, 6.287], [3.416, 7.626, 2.053], [7.478, 0.652, 1.167], [5.952, 2.56, 3.86], [7.926, 3.864, 7.453], [2.242, 1.109, 2.987], [5.781, 8.229, 8.109], [5.74, 2.38, 8.023], [2.659, 6.323, 4.059], [2.756, 2.882, 5.614], [7.194, 7.992, 0.119], [4.803, 7.199, 1.761], [5.319, 1.106, 0.413], [5.727, 8.322, 6.611], [7.391, 6.401, 2.04], [7.992, 0.716, 6.139], [1.516, 2.068, 3.983], [7.193, 2.874, 8.375], [0.144, 2.228, 3.791], [7.806, 1.01, 3.779], [5.79, 2.278, 6.505], [4.596, 3.189, 4.036], [0.927, 2.232, 1.343], [1.194, 0.864, 1.934], [0.594, 1.923, 6.363], [8.402, 7.118, 4.219], [4.842, 7.148, 0.215], [5.252, 7.06, 4.468], [0.064, 7.187, 2.704], [2.913, 4.224, 2.828], [2.989, 4.849, 4.236]], "H": [[7.132, 2.763, 2.15], [0.981, 5.404, 2.202], [7.634, 3.386, 5.13], [4.271, 1.163, 3.022], [7.892, 4.296, 2.304], [6.542, 6.913, 2.389], [3.765, 4.382, 7.191], [3.418, 2.051, 7.461], [8.183, 3.142, 3.41], [7.025, 3.522, 0.781], [0.76, 2.982, 2.088], [2.195, 6.025, 7.458], [0.643, 4.821, 3.68], [2.297, 0.86, 5.582], [2.882, 5.908, 6.203], [2.48, 0.214, 3.533], [2.122, 4.217, 7.364], [3.452, 8.18, 4.661], [1.052, 0.247, 4.682], [0.057, 4.432, 0.969], [1.94, 2.999, 3.751], [1.929, 3.974, 2.475]]}}, "run_times": ["melt and quenches on learned NEPs in LAMMPS, and an anneal on PET-MAD-S 1.6, 6 runs (115 to 116 atoms): 7,447 to 7,952 s each on 4 vCPUs (AMD EPYC).", "r²SCAN+rVV10 relaxation in VASP, 6 runs (115 to 116 atoms): 227 to 827 s each on 16 vCPUs (AMD EPYC, Intel Xeon).", "r²SCAN response to a field in VASP, 2 runs (116 atoms): 429 to 1,479 s each on 16 vCPUs (AMD EPYC, Intel Xeon).", "r²SCAN+rVV10 force constants in VASP, 2 runs (116 atoms): 300 to 527 s each on 16 vCPUs (Intel Xeon).", "r²SCAN+rVV10 elastic constants in VASP, 6 runs (115 to 116 atoms): 361 to 1,569 s each on 16 vCPUs (AMD EPYC, Intel Xeon).", "HSE06 levels in VASP, 4 runs (115 to 116 atoms): 45 to 233 s each on 16 vCPUs (AMD EPYC, Intel Xeon).", "r²SCAN optical spectrum in VASP, 4 runs (115 to 116 atoms): 234 to 422 s each on 16 vCPUs (AMD EPYC, Intel Xeon).", "r²SCAN response to a field in VASP, with no result, 2 runs: 42 to 53 s each on 16 vCPUs (AMD EPYC)."]}